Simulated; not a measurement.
{"formula": "TlPbTeI", "space_group": "R3m", "property": "band gap", "method": {"name": "HSE06, without phonons or spin–orbit coupling, but for the values that name the coupling", "program": "dft", "known_error": "In our tests on ten halides of Tl or Pb, HSE06 without spin–orbit coupling missed the measured gap by 0.3 eV on average, either way."}, "notes": ["The change that spin–orbit coupling makes to the gap is from HSE06 made self-consistent with it.", "In our tests on five halides of Tl or Pb, HSE06's gap with the coupling was 0.4 to 1.0 eV narrower than the measured one.", "Coordinates of k are in the reciprocal axes of the conventional cell.", "The remaining notes are on the crystal's structure and ground state.", "The ground state's two gaps alone don't show whether spin–orbit coupling has inverted the bands."], "structure": {"cell": {"a": 4.586, "c": 25.068}, "sites": [["Tl", "3a", 0, 0, 0], ["Pb", "3a", 0, 0, 0.1818], ["Te", "3a", 0, 0, 0.582], ["I", "3a", 0, 0, 0.7614]], "relaxed_in": "r²SCAN+rVV10", "starting_structure": "a calculated one from the Alexandria database"}, "values": {"band_gap_eV": 1.41, "gap_type": "indirect", "valence_top_at": "Γ", "conduction_bottom_at": "zone-boundary point k = (0.5, 0, 0.5)", "least_direct_gap_eV": 1.5, "least_direct_gap_at": "Γ", "band_gap_with_spin_orbit_eV": 0.83, "gap_type_with_spin_orbit": "indirect, but nearly direct", "least_direct_gap_with_spin_orbit_eV": 0.84}, "ground_state": {"method": "r²SCAN+rVV10", "program": "dft", "energy_above_hull_meV_per_atom": 51, "band_gap_eV": 1.2, "band_gap_with_spin_orbit_eV": 0.66, "magnetic_order": "none"}, "run_times": {"this_property": ["HSE06 single point with band energies (4 atoms, 108 k-points, bands at 2 k-points): 24 s on 16 vCPUs (Intel Xeon).", "HSE06+SOC single point with band energies (4 atoms, 108 k-points, bands at 3 k-points): 5.3 min on 16 vCPUs (Intel Xeon).", "Together these used 91 vCPU-minutes."]}}